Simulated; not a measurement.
{"formula": "KAg11V4O16", "space_group": "Pbca", "property": "the gap, split-off energies, and Rashba and valley splittings of an insulator", "method": {"name": "a study of the band edges with spin–orbit coupling, starting from the crystal as relaxed in r²SCAN", "program": "dft", "settings": {"functional": "r2SCAN"}, "run_in": "r²SCAN with spin–orbit coupling", "as_run": ["The DFT code calculated the crystal again in r²SCAN with spin–orbit coupling, self-consistently and with no atom moved."], "in_general": "The DFT code finds the band edges self-consistently with spin–orbit coupling, on the ground state's structure. A Rashba or other linear coefficient is half the slope at which the spins' branches part, from where time reversal joins them. In r²SCAN, split-off energies lie typically 5% under the measurements in Carrier and Wei (arXiv:cond-mat/0403409). One giant Rashba splitting matches Sakano's photoemission (arXiv:1205.3005). The gaps are too narrow. The DFT code gives the levels and spins. Our own scripts take their differences and slopes, and take the crystal field out of a split-off energy by Hopfield's model."}, "notes": ["The DFT code calculated the crystal again in r²SCAN with spin–orbit coupling, self-consistently and with no atom moved.", "The crystal has an inversion, which with time reversal keeps every level twofold, so no band's spins are split."], "structure": {"cell": {"a": 10.421, "b": 16.594, "c": 10.612}, "sites": [["K", "4a", 0, 0, 0], ["Ag", "4b", 0, 0, 0.5], ["Ag", "8c", 0.0245, 0.1365, 0.276], ["Ag", "8c", 0.0307, 0.6348, 0.7913], ["Ag", "8c", 0.2106, 0.625, 0.9903], ["Ag", "8c", 0.2113, 0.1227, 0.4732], ["Ag", "8c", 0.2459, 0.2441, 0.7611], ["V", "8c", 0, 0.231, 0.9837], ["V", "8c", 0.2401, 0.003, 0.7346], ["O", "8c", 0.0825, 0.6667, 0.4237], ["O", "8c", 0.0804, 0.0005, 0.6851], ["O", "8c", 0.089, 0.2066, 0.5826], ["O", "8c", 0.1042, 0.1786, 0.8884], ["O", "8c", 0.106, 0.714, 0.1145], ["O", "8c", 0.181, 0.0797, 0.1761], ["O", "8c", 0.1869, 0.5876, 0.6762], ["O", "8c", 0.2429, 0.0032, 0.8969]], "relaxed_in": "r²SCAN", "starting_structure": "a measured one from the Crystallography Open Database"}, "values": {"band_gap_with_spin–orbit_coupling_in_r²SCAN_in_eV": 1.16, "split-off_energy_of_the_valence_edge_in_r²SCAN_in_eV": null, "spin_splitting_at_the_valence_edge_in_r²SCAN_in_meV": 0, "linear_coefficient_of_the_valence_edge's_spin_splitting_in_r²SCAN_in_eV_Å": 0, "share_of_Rashba's_pattern_in_the_valence_edge's_spins_in_r²SCAN_in_%": 0, "share_of_the_valence_edge's_spins_on_one_axis_in_r²SCAN_in_%": null, "overall_share_of_the_valence_edge's_spins_on_one_axis_in_r²SCAN_in_%": null, "split-off_energy_of_the_conduction_edge_in_r²SCAN_in_eV": null, "spin_splitting_at_the_conduction_edge_in_r²SCAN_in_meV": 0, "linear_coefficient_of_the_conduction_edge's_spin_splitting_in_r²SCAN_in_eV_Å": 0, "share_of_Rashba's_pattern_in_the_conduction_edge's_spins_in_r²SCAN_in_%": 0, "share_of_the_conduction_edge's_spins_on_one_axis_in_r²SCAN_in_%": null, "overall_share_of_the_conduction_edge's_spins_on_one_axis_in_r²SCAN_in_%": null, "valley_splitting_of_the_valence_edge_in_r²SCAN_in_meV": 0}, "notes_on_the_results": {"notes": ["Band gap with the coupling: 1.16 eV, direct, at a point near k = (0, 0.33, 0), against 1.17 eV without it. Here k is in the reciprocal axes of the conventional cell.", "Without the coupling, neither edge is a threefold level that lies clear of the other bands, so no split-off energy is given."]}, "run_times": {"this_calculation": ["r²SCAN+SOC single point with band energies (128 atoms, 8 k-points, with a search for the band edges over many further k-points): 9.3 min on 16 vCPUs (AMD EPYC)."]}}